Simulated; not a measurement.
{"series": "The ions of Rh(thd)(CO)ₙ, in the gas", "what_changes": "the number of CO ligands, n", "about": "These values are gathered from the members' own records, and the series may have further members that aren't given here. A pair of members is compared in the methods that have both. The methods disagree on it if two put it in opposite orders, each by more than any stated margin, and it's otherwise too close to tell if one is within that margin. Signs are counted likewise. A percentage is null where the mean size is within the margin. Agreement between methods doesn't show that they're right.", "quantities": [{"quantity": "the vertical ionisation energy, in eV", "methods_and_checks": ["Single points in PySCF, in a triple-zeta basis with diffuse functions (quadruple zeta for CCSD(T)), on ωB97X-D3(BJ) structures, with a shared spin–orbit shift and, unless the value is vertical, zero-point energy. A member may never have been made. The check that follows covers only the members that are marked as within it. On 24 measured vertical ionisation energies of transition metals' compounds (d⁰ and d¹⁰ halides and oxides, metallocenes and two carbonyls), ωB97M-V is off by a mean of 0.22 eV (2.3%), which passes the limit of 5% that was set beforehand, as do its trends."], "members": [{"member": "Rh(thd)", "note": "The triplet of Rh(thd) lies too close to its singlet to be sure of its spin. In ωB97M-V, Rh(thd) is a mixture of spins (⟨S²⟩ is 0.38, against 0.00 for a pure singlet), and no energy is corrected for that.", "ωB97M-V": 6.94, "PBE0-D3(BJ)": 6.74, "r²SCAN-D4": 6.59, "B2GP-PLYP-D3(BJ)": 6.81}, {"member": "Rh(thd)(CO)", "ωB97M-V": 7.54, "PBE0-D3(BJ)": 7.4, "r²SCAN-D4": 7.33, "B2GP-PLYP-D3(BJ)": 7.66}, {"member": "Rh(thd)(CO)2", "ωB97M-V": 8.15, "PBE0-D3(BJ)": 8.08, "r²SCAN-D4": 8.04, "B2GP-PLYP-D3(BJ)": 8.43}], "agreement": {"margin": 0.05, "all methods": {"on_each_member's_sign": {"agree": 3, "disagree": 0}, "on_each_pair's_order": {"agree": 3, "disagree": 0}}, "PBE0-D3(BJ) against ωB97M-V": {"on_each_member's_sign": {"agree": 3, "disagree": 0}, "on_each_pair's_order": {"agree": 3, "disagree": 0}, "mean_difference": -0.137, "mean_absolute_difference_as_percent_of_the_mean_size": 1.8, "mean_absolute_difference_in_changes_between_members_as_percent_of_their_mean_size": 10.7}, "r²SCAN-D4 against ωB97M-V": {"on_each_member's_sign": {"agree": 3, "disagree": 0}, "on_each_pair's_order": {"agree": 3, "disagree": 0}, "mean_difference": -0.223, "mean_absolute_difference_as_percent_of_the_mean_size": 3.0, "mean_absolute_difference_in_changes_between_members_as_percent_of_their_mean_size": 19.8}, "B2GP-PLYP-D3(BJ) against ωB97M-V": {"on_each_member's_sign": {"agree": 3, "disagree": 0}, "on_each_pair's_order": {"agree": 3, "disagree": 0}, "mean_difference": 0.09, "mean_absolute_difference_as_percent_of_the_mean_size": 2.3, "mean_absolute_difference_in_changes_between_members_as_percent_of_their_mean_size": 33.9}}}, {"quantity": "the adiabatic ionisation energy, in eV", "methods_and_checks": ["Single points in PySCF, in a triple-zeta basis with diffuse functions (quadruple zeta for CCSD(T)), on ωB97X-D3(BJ) structures, with a shared spin–orbit shift and, unless the value is vertical, zero-point energy. A member may never have been made. Each ion has the lowest form that any start reached. Other isomers weren't searched for, and may lie lower. The check that follows covers only the members that are marked as within it. On 23 measured adiabatic ionisation energies of transition metals' compounds (small oxides, carbonyls, Cp compounds and three monofluorides), ωB97M-V is off by a mean of 0.22 eV (2.9%), which passes the limit of 5% that was set beforehand, as do its trends."], "members": [{"member": "Rh(thd)", "note": "The triplet of Rh(thd) lies too close to its singlet to be sure of its spin. In ωB97M-V, Rh(thd) is a mixture of spins (⟨S²⟩ is 0.38, against 0.00 for a pure singlet), and no energy is corrected for that.", "ωB97M-V": 6.82, "PBE0-D3(BJ)": 6.62, "r²SCAN-D4": 6.5, "B2GP-PLYP-D3(BJ)": 6.68}, {"member": "Rh(thd)(CO)", "ωB97M-V": 7.32, "PBE0-D3(BJ)": 7.28, "r²SCAN-D4": 7.3, "B2GP-PLYP-D3(BJ)": 7.52}, {"member": "Rh(thd)(CO)2", "ωB97M-V": 7.82, "PBE0-D3(BJ)": 7.89, "r²SCAN-D4": 7.97, "B2GP-PLYP-D3(BJ)": 8.25}], "agreement": {"margin": 0.05, "all methods": {"on_each_member's_sign": {"agree": 3, "disagree": 0}, "on_each_pair's_order": {"agree": 3, "disagree": 0}}, "PBE0-D3(BJ) against ωB97M-V": {"on_each_member's_sign": {"agree": 3, "disagree": 0}, "on_each_pair's_order": {"agree": 3, "disagree": 0}, "mean_difference": -0.0567, "mean_absolute_difference_as_percent_of_the_mean_size": 1.4, "mean_absolute_difference_in_changes_between_members_as_percent_of_their_mean_size": 27.0}, "r²SCAN-D4 against ωB97M-V": {"on_each_member's_sign": {"agree": 3, "disagree": 0}, "on_each_pair's_order": {"agree": 3, "disagree": 0}, "mean_difference": -0.0633, "mean_absolute_difference_as_percent_of_the_mean_size": 2.2, "mean_absolute_difference_in_changes_between_members_as_percent_of_their_mean_size": 47.0}, "B2GP-PLYP-D3(BJ) against ωB97M-V": {"on_each_member's_sign": {"agree": 3, "disagree": 0}, "on_each_pair's_order": {"agree": 3, "disagree": 0}, "mean_difference": 0.163, "mean_absolute_difference_as_percent_of_the_mean_size": 3.5, "mean_absolute_difference_in_changes_between_members_as_percent_of_their_mean_size": 57.0}}}, {"quantity": "the adiabatic electron affinity, in eV", "methods_and_checks": ["Single points in PySCF, in a triple-zeta basis with diffuse functions (quadruple zeta for CCSD(T)), on ωB97X-D3(BJ) structures, with a shared spin–orbit shift and, unless the value is vertical, zero-point energy. A member may never have been made. Each ion has the lowest form that any start reached. Other isomers weren't searched for, and may lie lower. The check that follows covers only the members that are marked as within it. On 36 measured adiabatic electron affinities of transition metals' compounds (mostly oxides and carbonyls, with only two halides), ωB97M-V is off by a mean of 0.20 eV (9.8%), which passes the limit of 12% that was set beforehand, as do its trends."], "members": [{"member": "Rh(thd)", "note": "The methods disagree on the spin of Rh(thd)⁻: the quartet is lower in B2GP-PLYP-D3(BJ), by up to 0.13 eV. The relaxed Rh(thd)⁻ is taken as the doublet in every method. The triplet of Rh(thd) lies too close to its singlet to be sure of its spin. Its own record has more doubts.", "ωB97M-V": 0.63, "PBE0-D3(BJ)": 0.7, "r²SCAN-D4": 0.84, "B2GP-PLYP-D3(BJ)": 0.58}, {"member": "Rh(thd)(CO)", "ωB97M-V": 1.52, "PBE0-D3(BJ)": 1.57, "r²SCAN-D4": 1.68, "B2GP-PLYP-D3(BJ)": 1.83}, {"member": "Rh(thd)(CO)2", "ωB97M-V": 0.6, "PBE0-D3(BJ)": 0.69, "r²SCAN-D4": 0.85, "B2GP-PLYP-D3(BJ)": 0.83}], "agreement": {"margin": 0.05, "all methods": {"on_each_member's_sign": {"agree": 3, "disagree": 0}, "on_each_pair's_order": {"agree": 2, "disagree": 0, "too_close_to_tell": 1}}, "PBE0-D3(BJ) against ωB97M-V": {"on_each_member's_sign": {"agree": 3, "disagree": 0}, "on_each_pair's_order": {"agree": 2, "disagree": 0, "too_close_to_tell": 1}, "mean_difference": 0.07, "mean_absolute_difference_as_percent_of_the_mean_size": 7.6, "mean_absolute_difference_in_changes_between_members_as_percent_of_their_mean_size": 4.3}, "r²SCAN-D4 against ωB97M-V": {"on_each_member's_sign": {"agree": 3, "disagree": 0}, "on_each_pair's_order": {"agree": 2, "disagree": 0, "too_close_to_tell": 1}, "mean_difference": 0.207, "mean_absolute_difference_as_percent_of_the_mean_size": 22.5, "mean_absolute_difference_in_changes_between_members_as_percent_of_their_mean_size": 9.8}, "B2GP-PLYP-D3(BJ) against ωB97M-V": {"on_each_member's_sign": {"agree": 3, "disagree": 0}, "on_each_pair's_order": {"agree": 2, "disagree": 0, "too_close_to_tell": 1}, "mean_difference": 0.163, "mean_absolute_difference_as_percent_of_the_mean_size": 21.5, "mean_absolute_difference_in_changes_between_members_as_percent_of_their_mean_size": 39.1}}}, {"quantity": "the peak of the total cross section for ionisation by electrons, in Å²", "methods_and_checks": ["The binary-encounter-Bethe (BEB) model, on PySCF's Hartree–Fock orbitals with its threshold moved to DFT's ionisation energy, or on G₀W₀'s levels from ωB97X-D3(BJ). Both have core potentials beyond Ne. On 1 measured peak cross section of a transition metal's compound, BEB on Hartree–Fock's levels is off by 0.30 Å² (2.0%), but that is too few to judge."], "members": [{"member": "Rh(thd)", "note": "The triplet of Rh(thd) lies too close to its singlet to be sure of its spin. In ωB97M-V, Rh(thd) is a mixture of spins (⟨S²⟩ is 0.38, against 0.00 for a pure singlet), and no energy is corrected for that.", "BEB on Hartree–Fock's levels": 35.8, "BEB on G₀W₀'s levels": 42.2}, {"member": "Rh(thd)(CO)", "BEB on Hartree–Fock's levels": 36.9, "BEB on G₀W₀'s levels": 43.5}, {"member": "Rh(thd)(CO)2", "BEB on Hartree–Fock's levels": 38.5, "BEB on G₀W₀'s levels": 45.3}], "agreement": {"BEB on G₀W₀'s levels against BEB on Hartree–Fock's levels": {"on_each_member's_sign": {"agree": 3, "disagree": 0}, "on_each_pair's_order": {"agree": 3, "disagree": 0}, "mean_difference": 6.6, "mean_absolute_difference_as_percent_of_the_mean_size": 17.8, "mean_absolute_difference_in_changes_between_members_as_percent_of_their_mean_size": 14.8}}}, {"quantity": "the mean static electronic polarisability, in Å³", "methods_and_checks": ["ωB97M-V without its VV10 term, in PySCF, with all electrons in x2c-TZVPPall and diffuse functions. The polarisability is the electronic part alone, from the dipole in small static fields. The check that follows covers only the members that are marked as within it. On 16 measured polarisabilities (of hydrides, halides, three metallocenes and OsO4), ωB97M-V is off by a mean of 0.31 Å³ (3.6%), which passes the limit of 6% that was set beforehand, as do its trends."], "members": [{"member": "Rh(thd)", "note": "The triplet of Rh(thd) lies too close to its singlet to be sure of its spin. In ωB97M-V, Rh(thd) is a mixture of spins (⟨S²⟩ is 0.38, against 0.00 for a pure singlet), and no energy is corrected for that.", "ωB97M-V": 26.6}, {"member": "Rh(thd)(CO)", "ωB97M-V": 29.2}, {"member": "Rh(thd)(CO)2", "ωB97M-V": 31.1}]}]}